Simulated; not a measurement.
{"formula": "SbO2", "space_group": "Pna2_1", "property": "relaxed structure and ground state", "method": {"name": "HSEsol", "program": "dft", "in_general": "The crystal is relaxed with density functional theory in a plane-wave PAW code, using HSEsol, a hybrid of PBEsol with a quarter of exact exchange at short range, with spin. DFT starts from a learned potential's guess (PET-MAD or PET-OMat) where that lies near the starting structure, and from the starting structure too where the guess goes far. A few collinear magnetic orders are tried wherever a moment survives, and the relaxation keeps the starting symmetry unless such an order lowers it. All this is at 0 K, for perfectly ordered crystals, without zero-point energy, spin–orbit coupling, a Hubbard U or long-range dispersion forces. Here r²SCAN relaxes each crystal first and searches its magnetic orders. HSEsol then relaxes it again on a coarser k-mesh, and its energy is corrected to the usual mesh by the change that r²SCAN shows between the two. In HSE06, where we tested it, that leaves an error of about 2 meV per atom in an insulator, and up to 20 in a metal. Where both functionals give a crystal no moments and a gap of over 0.15 eV, and r²SCAN shows that the coarser mesh displaces its structure, that is corrected in the same way.", "caveats": ["HSEsol keeps HSE06's screening length, which HSE06's authors chose partly by its agreement with 13 solids' measured band gaps, and this crystal may have been among them.", "This is the usual orthorhombic Sb₂O₄. An early report has it as cubic."]}, "structure": {"cell": {"a": 5.405, "b": 4.793, "c": 11.721}, "sites": [["Sb", "4a", 0.0237, 0.0361, 0], ["Sb", "4a", 0.1301, 0.501, 0.2483], ["O", "4a", 0.0777, 0.8008, 0.8053], ["O", "4a", 0.15, 0.667, 0.4061], ["O", "4a", 0.1535, 0.297, 0.6921], ["O", "4a", 0.1823, 0.339, 0.0942]], "relaxed_in": "HSEsol", "starting_structure": "a measured one from the Crystallography Open Database", "before_relaxation": {"space_group": "Pna2_1", "cell": {"a": 5.434, "b": 4.809, "c": 11.779}, "sites": [["Sb", "4a", 0.0225, 0.0358, 0], ["Sb", "4a", 0.1273, 0.5008, 0.2483], ["O", "4a", 0.0822, 0.7979, 0.8052], ["O", "4a", 0.1482, 0.668, 0.4076], ["O", "4a", 0.1512, 0.2946, 0.6912], ["O", "4a", 0.1825, 0.3428, 0.0952]]}}, "values": {"volume_Å3_per_atom": 12.65, "density_g_per_cm3": 6.73, "formation_energy_eV_per_atom": -1.427, "band_gap_eV": 3.41, "least_direct_gap_eV": 3.44, "magnetic_order": "none"}, "measured": ["Measured at an unlisted temperature: a = 5.434 Å, b = 4.809 Å and c = 11.779 Å (Amador et al., Inorganic Chemistry, 1988; COD 9012516). The relaxed volume is 1.4% smaller. In the measured cell, the relaxed fractional coordinates put every atom within 0.03 Å of its measured place."], "notes_on_the_results": {"notes": ["Relaxed SbO₂: space group Pna2_1, 24 atoms in the primitive cell, 12.65 Å³ per atom, 6.73 g/cm³", "Neighbours: Sb1 has 6 O (4 at 2.02 to 2.23, 1 at 2.56 and 1 at 2.92 Å) [1 more O at 3.07 Å]. Sb2 has 6 O at 1.93 to 2.02 Å [SbO₆ octahedron, angles 81 to 99°]. O1 has 3 Sb (1 at 1.95, 1 at 1.97 and 1 at 2.56 Å, the nearest two 135° apart). O2 has 3 Sb (1 at 2.02, 1 at 2.03 and 1 at 2.17 Å). O3 has 3 Sb (1 at 1.93, 1 at 1.95 and 1 at 2.92 Å, the nearest two 136° apart). O4 has 3 Sb (1 at 1.99, 1 at 2.02 and 1 at 2.23 Å). The shortest Sb–Sb distance is 3.39 Å.", "Formation energy: −1.427 eV per atom, from rhombohedral Sb (space group R-3m) and O₂ molecules.", "Magnetism: no moments.", "r²SCAN had relaxed the crystal to 13.04 Å³ per atom.", "Band gap (HSEsol): 3.41 eV, indirect, from Γ to a point near k = (0, 0, 0.33). At their nearest, the two edges' k-points lie 0.18 Å⁻¹ apart. The least direct gap is 3.44 eV, at a point near k = (0, 0, 0.26). On this structure r²SCAN's gap is 2.80 eV, and its least direct gap is 2.82 eV. Here k is in the reciprocal axes of the conventional cell."]}, "run_times": {"this_calculation": ["r²SCAN single point, 3 runs (24 atoms): from 9 s (18 k-points) to 47 s (32 k-points, spin-polarised) on 4 vCPUs, summing to 96 s.", "r²SCAN single point (24 atoms, 144 k-points): 28 s on 16 vCPUs (Intel Xeon).", "r²SCAN relaxation (24 atoms, 32 k-points, 6 steps): 10 s on 16 vCPUs (AMD EPYC).", "HSEsol relaxation (24 atoms, 18 k-points, 8 steps): 5.3 min on 16 vCPUs (AMD EPYC).", "r²SCAN single point with band energies (24 atoms, 32 k-points, bands at 73 k-points): 12 s on 16 vCPUs (AMD EPYC).", "r²SCAN single point with band energies (24 atoms, 32 k-points, bands at 12 k-points): 12 s on 4 vCPUs (AMD EPYC).", "HSEsol single point with band energies (24 atoms, 36 k-points, bands at 2 k-points): 94 s on 16 vCPUs (AMD EPYC).", "Together these used 2.2 vCPU-hours."]}}